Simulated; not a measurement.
{"series": "Reduction of Sn(IV) with n × fluoride, at a net charge of −1, to Sn(II), with a proton for each electron", "what_changes": "the number of ligands, n", "about": "These values are gathered from the members' own records, and the series may have further members that aren't given here. A pair of members is compared in the methods that have both. The methods disagree on it if two put it in opposite orders, each by more than any stated margin, and it's otherwise too close to tell if one is within that margin. Signs are counted likewise. A percentage is null where the mean size is within the margin. Agreement between methods doesn't show that they're right.", "quantities": [{"quantity": "standard potential against the hydrogen electrode, in V, with 12 outer waters", "methods_and_checks": ["Single points in def2-TZVPD and SMD water, with any CCSD(T) in a local approximation (DLPNO) and near its basis limit, on B3LYP-D4's structures and vibrations of the lowest forms that a learned potential proposed, at 25 °C. Any CCSD(T) has ωB97M-V's outer waters. All methods share their arrangements, which scatter by about 6 kJ/mol a solute, so small differences between members may be chance. Against 76 potentials that were measured, or follow from measured constants, ωB97M-V's values with 12 outer waters were 0.20 V off on average (34% of their mean size), with a mean error of +0.12. The other methods' average misses were: PBE0-D3(BJ) 0.19, r²SCAN-D4 0.31, CCSD(T) 0.08 (on 12). Between like-charged cases that differ only in the ion or the ligand, the 104 changes were off by 35% of their measured mean size, and 96% of the 83 of 0.2 V or more had the right sign. Within one oxidation state, the 46 changes were off by 14% of their measured mean size, and 100% of the 35 of 0.2 V or more had the right sign. The check of ωB97M-V, whose marks were 0.3 V, 50% and 85%, was passed."], "members": [{"member": "n = 1", "note": "[SnF(OH)₄(H₂O)]⁻ + 2 H⁺ + 2 e⁻ ⇌ [SnF(OH)₂]⁻ + 3 H₂O.", "ωB97M-V": 0.0, "PBE0-D3(BJ)": 0.13, "r²SCAN-D4": -0.05, "CCSD(T)": -0.02}, {"member": "n = 2", "note": "[SnF₂(OH)₃(H₂O)]⁻ + 2 H⁺ + 2 e⁻ ⇌ [SnF₂(OH)]⁻ + 3 H₂O.", "ωB97M-V": 0.12, "PBE0-D3(BJ)": 0.27, "r²SCAN-D4": 0.07, "CCSD(T)": 0.08}, {"member": "n = 3", "note": "[SnF₃(OH)₂(H₂O)]⁻ + 2 H⁺ + 2 e⁻ ⇌ [SnF₃]⁻ + 3 H₂O.", "ωB97M-V": 0.15, "PBE0-D3(BJ)": 0.28, "r²SCAN-D4": 0.09, "CCSD(T)": 0.09}], "agreement": {"margin": 0.05, "all methods": {"on_each_member's_sign": {"agree": 2, "disagree": 0, "too_close_to_tell": 1}, "on_each_pair's_order": {"agree": 2, "disagree": 0, "too_close_to_tell": 1}}, "PBE0-D3(BJ) against ωB97M-V": {"on_each_member's_sign": {"agree": 2, "disagree": 0, "too_close_to_tell": 1}, "on_each_pair's_order": {"agree": 2, "disagree": 0, "too_close_to_tell": 1}, "mean_difference": 0.137, "mean_absolute_difference_as_percent_of_the_mean_size": 151.9, "mean_absolute_difference_in_changes_between_members_as_percent_of_their_mean_size": 13.3}, "r²SCAN-D4 against ωB97M-V": {"on_each_member's_sign": {"agree": 2, "disagree": 0, "too_close_to_tell": 1}, "on_each_pair's_order": {"agree": 2, "disagree": 0, "too_close_to_tell": 1}, "mean_difference": -0.0533, "mean_absolute_difference_as_percent_of_the_mean_size": 59.3, "mean_absolute_difference_in_changes_between_members_as_percent_of_their_mean_size": 6.7}, "CCSD(T) against ωB97M-V": {"on_each_member's_sign": {"agree": 2, "disagree": 0, "too_close_to_tell": 1}, "on_each_pair's_order": {"agree": 2, "disagree": 0, "too_close_to_tell": 1}, "mean_difference": -0.04, "mean_absolute_difference_as_percent_of_the_mean_size": 44.4, "mean_absolute_difference_in_changes_between_members_as_percent_of_their_mean_size": 26.7}}}, {"quantity": "standard potential against the hydrogen electrode, in V, with no outer waters", "methods_and_checks": ["Single points in def2-TZVPD and SMD water, with any CCSD(T) in a local approximation (DLPNO) and near its basis limit, on B3LYP-D4's structures and vibrations of the lowest forms that a learned potential proposed, at 25 °C. Each species' form was chosen by ωB97M-V, allowing for outer waters, and so needn't be its lowest without them, or in another method. Against 76 potentials that were measured, or follow from measured constants, ωB97M-V's values with no outer waters were 0.47 V off on average (83% of their mean size), with a mean error of +0.43. The other methods' average misses were: PBE0-D3(BJ) 0.36, r²SCAN-D4 0.27, LC-ωPBE-D3(BJ) 0.44, CCSD(T) 0.29 (on 12). Between like-charged cases that differ only in the ion or the ligand, the 104 changes were off by 29% of their measured mean size, and 99% of the 83 of 0.2 V or more had the right sign. Within one oxidation state, the 46 changes were off by 18% of their measured mean size, and 100% of the 35 of 0.2 V or more had the right sign. The check of ωB97M-V, whose marks were 0.3 V, 50% and 85%, was missed."], "members": [{"member": "n = 1", "note": "[SnF(OH)₄(H₂O)]⁻ + 2 H⁺ + 2 e⁻ ⇌ [SnF(OH)₂]⁻ + 3 H₂O.", "ωB97M-V": 0.26, "PBE0-D3(BJ)": 0.34, "r²SCAN-D4": 0.17, "LC-ωPBE-D3(BJ)": 0.2, "CCSD(T)": 0.24}, {"member": "n = 2", "note": "[SnF₂(OH)₃(H₂O)]⁻ + 2 H⁺ + 2 e⁻ ⇌ [SnF₂(OH)]⁻ + 3 H₂O.", "ωB97M-V": 0.31, "PBE0-D3(BJ)": 0.38, "r²SCAN-D4": 0.21, "LC-ωPBE-D3(BJ)": 0.24, "CCSD(T)": 0.27}, {"member": "n = 3", "note": "[SnF₃(OH)₂(H₂O)]⁻ + 2 H⁺ + 2 e⁻ ⇌ [SnF₃]⁻ + 3 H₂O.", "ωB97M-V": 0.34, "PBE0-D3(BJ)": 0.41, "r²SCAN-D4": 0.22, "LC-ωPBE-D3(BJ)": 0.28, "CCSD(T)": 0.29}], "agreement": {"margin": 0.05, "all methods": {"on_each_member's_sign": {"agree": 3, "disagree": 0}, "on_each_pair's_order": {"agree": 0, "disagree": 0, "too_close_to_tell": 3}}, "PBE0-D3(BJ) against ωB97M-V": {"on_each_member's_sign": {"agree": 3, "disagree": 0}, "on_each_pair's_order": {"agree": 1, "disagree": 0, "too_close_to_tell": 2}, "mean_difference": 0.0733, "mean_absolute_difference_as_percent_of_the_mean_size": 24.2, "mean_absolute_difference_in_changes_between_members_as_percent_of_their_mean_size": 12.5}, "r²SCAN-D4 against ωB97M-V": {"on_each_member's_sign": {"agree": 3, "disagree": 0}, "on_each_pair's_order": {"agree": 0, "disagree": 0, "too_close_to_tell": 3}, "mean_difference": -0.103, "mean_absolute_difference_as_percent_of_the_mean_size": 34.1, "mean_absolute_difference_in_changes_between_members_as_percent_of_their_mean_size": 37.5}, "LC-ωPBE-D3(BJ) against ωB97M-V": {"on_each_member's_sign": {"agree": 3, "disagree": 0}, "on_each_pair's_order": {"agree": 1, "disagree": 0, "too_close_to_tell": 2}, "mean_difference": -0.0633, "mean_absolute_difference_as_percent_of_the_mean_size": 20.9, "mean_absolute_difference_in_changes_between_members_as_percent_of_their_mean_size": 12.5}, "CCSD(T) against ωB97M-V": {"on_each_member's_sign": {"agree": 3, "disagree": 0}, "on_each_pair's_order": {"agree": 0, "disagree": 0, "too_close_to_tell": 3}, "mean_difference": -0.0367, "mean_absolute_difference_as_percent_of_the_mean_size": 12.1, "mean_absolute_difference_in_changes_between_members_as_percent_of_their_mean_size": 37.5}}}]}